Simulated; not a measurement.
{"subject": "Diffusion of Zn in place of Al, with one Al vacancy, along the Σ3 (111)[1-10] symmetric tilt boundary of RhAl (CsCl type)", "series": ["Vacancies, alone or with a guest, diffusing along the Σ3 (111)[1-10] symmetric tilt boundary of RhAl (CsCl type), in which the moving element changes", "Diffusion of Zn in place of Al, with one Al vacancy, along grain boundaries of RhAl (CsCl type), in which the boundary changes"], "method": "Plane-wave PAW r²SCAN, at a cutoff of 450 eV, with no spin–orbit coupling, zero-point energy, tunnelling or entropy. The periodic cell has 112 sites and one defect, 8.4 Å from its images. Its size is fixed, as are the atoms at its second boundary, 12.4 Å away. The perfect crystal's cell has 128 sites, and meshes that are about as dense. The perfect crystal's lowest form was also relaxed in r²SCAN in a cell of 432 sites. That changes its lowest energy by -0.10 eV in r²SCAN, and the segregation energies count from there. PBEsol and RPBE take r²SCAN's change. The perfect crystal's barriers are still the smaller cell's. A learned potential proposed the defect's forms and the hops between them, some of several atoms at once, within about 4.5 Å of the boundary. An optimiser of ours then relaxed on r²SCAN's forces the forms that might be lowest, and the forms and saddles of the lowest routes, aiming at 0.03 eV/Å, on 6 k-points and with a Gaussian smearing of 0.25 eV. Those runs had no spin. Hops in which atoms pass from site to site in a ring round the cell, or that take an antisite about half its width from the rest of the defect, were left out. Each relaxed hop was traced from end to end, in steps that move no atom by more than about 1 Å, so a short one may have no points but its ends and its top. No frequencies were calculated. Each energy is a single point on 39 k-points, with a search for lower electronic states, extrapolated from a smearing of 0.15 eV. There the program solves a few k-points and interpolates to the rest, and the search's trials take a coarser mesh. The other methods are such single points on r²SCAN's deciding structures, on 39 k-points, scaled to their own volume of RhAl: PBEsol (360 eV, lengths × 0.9977) and RPBE (360 eV, lengths × 1.0142). Lengths, charges and moments are r²SCAN's. A route is a chain of hops that carries Zn on without end, at least partly along the named direction, and its migration barrier is its highest point over that defect's lowest form. A guest and its vacancy or extra atom travel together, within about half the cell's width, so routes on which they part are left out. Of the host's atoms only Al was sent from site to site, so forms and routes with antisites weren't sought, though any that turned up count. They could raise or lower the barrier. Each migration barrier counts from the lowest state in its own cell, so where the boundary binds the mover it can have a higher one than the crystal and still carry more.", "known_errors": "In random cases without a gap, a second search, twice as hard and on another potential, changed the easiest direction's value by 0.03 eV on average (2% of the mean value), and by over 0.1 eV in 4 of 32, and the other direction's by 0.02 eV on average (1% of the mean value), and by over 0.1 eV in 3 of 32. In tests, mostly of metals' grain boundaries, a new search in a cell of about twice the area changed the easiest direction's value by 0.15 eV on average (8% of the mean value), and by over 0.1 eV in 7 of 12, and the other direction's by 0.13 eV on average (6% of the mean value), and by over 0.1 eV in 3 of 11. One ordered boundary or interface at 0 K isn't a real one, which is more disordered and has many routes. ", "lab_check": "Too few measurements could be compared to pass or fail our migration barriers in conducting compounds. The mean error of r²SCAN was 1.56 eV for 3 loosely measured activation energies of guests in films of TiN (205% of their size, with all of ours too high). Such measurements disagree widely, and a film may have open gaps between its grains.", "clean_boundary": {"method": "r²SCAN", "crystal": "CsCl type", "sigma": 3, "disorientation_deg": 60.0, "energy_J_m2": 1.667, "excess_volume_A": 0.4, "work_of_separation_J_m2": 3.26, "roomiest_hole_radius_A": 2.08, "roomiest_hole_radius_in_the_bulk_A": 1.67, "repeat_in_coincidence_cells": 1, "found_by": "A search of 989 trials on interatomic potentials, ranked by the learned PET-MAD, varied the grains' slide, the boundary's number of atoms and its repeat, at the crystal's composition. r²SCAN relaxed the lowest candidates, and this is the lowest of those that ended soundly, or the simplest that ties with it."}, "in_the_perfect_crystal": [{"defect": "Zn in place of Al, with one Al vacancy", "searched": {"PET-MAD": {"starts": 20, "forms": 5, "paths": 4}, "r²SCAN": {"forms": 5, "paths": 2, "further_tops_looked_at": 2}}, "forms": [{"form": "A", "Zn": {"neighbours_A": {"Rh": [2.6, 2.6, 2.6, 2.6, 2.6, 2.6, 2.6, 2.6], "Al": [2.96, 2.96, 2.96, 2.96, 2.98, 2.98]}, "next_atom_beyond_those_A": 4.21, "Voronoi_volume_A3": 13.4, "from_the_nearest_Al_site_A": 0.0, "Bader_charge_e": 0.45}, "emptiest_Al_site_before_it_was_emptied": {"neighbours_A": {"Rh": [2.58, 2.58, 2.58, 2.58, 2.58, 2.58, 2.58, 2.58], "Al": [2.98, 2.98, 2.98, 2.98, 2.98, 2.98]}, "next_atom_beyond_those_A": 4.21, "Voronoi_volume_A3": 13.2}, "nearest_atom_to_that_site_now_A": 2.58, "Zn_to_that_A": 6.66, "over_the_lowest_form_eV": {"r²SCAN": 0.0}}, {"form": "B", "Zn": {"neighbours_A": {"Rh": [2.59, 2.59, 2.59, 2.59, 2.59, 2.59, 2.59, 2.59], "Al": [2.96, 2.96, 2.96, 2.96, 3.02, 3.02]}, "next_atom_beyond_those_A": 4.2, "Voronoi_volume_A3": 13.4, "from_the_nearest_Al_site_A": 0.0, "Bader_charge_e": 0.45}, "emptiest_Al_site_before_it_was_emptied": {"neighbours_A": {"Rh": [2.58, 2.58, 2.58, 2.58, 2.58, 2.58, 2.58, 2.58], "Al": [2.98, 2.98, 2.98, 2.98, 2.98, 2.98]}, "next_atom_beyond_those_A": 4.21, "Voronoi_volume_A3": 13.2}, "nearest_atom_to_that_site_now_A": 2.58, "Zn_to_that_A": 5.96, "over_the_lowest_form_eV": {"r²SCAN": 0.03}}, {"form": "C", "Zn": {"neighbours_A": {"Rh": [2.59, 2.59, 2.6, 2.6, 2.6, 2.61, 2.61, 2.61], "Al": [2.94, 2.94, 2.95, 2.96, 2.97, 2.97]}, "next_atom_beyond_those_A": 4.19, "Voronoi_volume_A3": 13.4, "from_the_nearest_Al_site_A": 0.01, "Bader_charge_e": 0.45}, "emptiest_Al_site_before_it_was_emptied": {"neighbours_A": {"Rh": [2.58, 2.58, 2.58, 2.58, 2.58, 2.58, 2.58, 2.58], "Al": [2.98, 2.98, 2.98, 2.98, 2.98, 2.98]}, "next_atom_beyond_those_A": 4.21, "Voronoi_volume_A3": 13.2}, "nearest_atom_to_that_site_now_A": 2.58, "Zn_to_that_A": 4.2, "over_the_lowest_form_eV": {"r²SCAN": 0.03}}, {"form": "D", "Zn": {"neighbours_A": {"Rh": [2.57, 2.6, 2.6, 2.6, 2.61, 2.61, 2.61, 2.62], "Al": [2.95, 2.95, 2.95, 2.98, 2.98, 2.98]}, "next_atom_beyond_those_A": 4.19, "Voronoi_volume_A3": 13.4, "from_the_nearest_Al_site_A": 0.02, "Bader_charge_e": 0.46}, "emptiest_Al_site_before_it_was_emptied": {"neighbours_A": {"Rh": [2.58, 2.58, 2.58, 2.58, 2.58, 2.58, 2.58, 2.58], "Al": [2.98, 2.98, 2.98, 2.98, 2.98, 2.98]}, "next_atom_beyond_those_A": 4.21, "Voronoi_volume_A3": 13.2}, "nearest_atom_to_that_site_now_A": 2.56, "Zn_to_that_A": 5.14, "over_the_lowest_form_eV": {"r²SCAN": 0.05}}, {"form": "E", "Zn": {"neighbours_A": {"Rh": [2.57, 2.57, 2.57, 2.57, 2.63, 2.63, 2.63, 2.63], "Al": [2.95, 2.95, 2.95, 2.95, 3.02]}, "next_atom_beyond_those_A": 4.13, "Voronoi_volume_A3": 13.7, "from_the_nearest_Al_site_A": 0.06, "Bader_charge_e": 0.42}, "emptiest_Al_site_before_it_was_emptied": {"neighbours_A": {"Rh": [2.58, 2.58, 2.58, 2.58, 2.58, 2.58, 2.58, 2.58], "Al": [2.98, 2.98, 2.98, 2.98, 2.98, 2.98]}, "next_atom_beyond_those_A": 4.21, "Voronoi_volume_A3": 13.2}, "nearest_atom_to_that_site_now_A": 2.59, "Zn_to_that_A": 2.92, "over_the_lowest_form_eV": {"r²SCAN": 0.1}}], "main_hops": [{"hop": 1, "between_forms": ["E", "E"], "atoms_that_move_A": [["Zn", 2.87]], "Zn_at_the_top": {"neighbours_A": {"Rh": [2.32, 2.32, 2.32, 2.32]}, "next_atom_beyond_those_A": 3.29, "Voronoi_volume_A3": 17.3, "Bader_charge_e": 0.47}, "top_over_its_two_ends_eV": {"r²SCAN": [1.93, 1.93]}, "top_over_the_lowest_form_eV": {"r²SCAN": 2.02}}, {"hop": 2, "between_forms": ["C", "E"], "atoms_that_move_A": [["Al", 2.86]], "Al_at_the_top": {"neighbours_A": {"Rh": [2.28, 2.28, 2.29, 2.29]}, "next_atom_beyond_those_A": 3.27, "Voronoi_volume_A3": 16.9, "Bader_charge_e": 2.04}, "top_over_its_two_ends_eV": {"r²SCAN": [2.21, 2.15]}, "top_over_the_lowest_form_eV": {"r²SCAN": 2.24}}], "lowest_route_in_any_direction": {"hops_in_a_repeat": 5, "repeat_A": 2.98, "highest_hop": 2, "migration_barrier_eV": {"r²SCAN": 2.24, "PBEsol": 2.18, "RPBE": 1.97}}}], "at_the_boundary": [{"defect": "Zn in place of Al, with one Al vacancy", "searched": {"PET-MAD": {"starts": 52, "forms": 33, "paths": 49}, "r²SCAN": {"forms": 6, "paths": 5, "further_tops_looked_at": 2}}, "forms": [{"form": "A", "Zn": {"height_A": 1.17, "neighbours_A": {"Al": [2.33, 2.8, 2.84, 2.84], "Rh": [2.49, 2.56, 2.56, 2.57, 2.7, 2.7, 2.74]}, "next_atom_beyond_those_A": 3.86, "Voronoi_volume_A3": 13.4, "from_the_nearest_Al_site_A": 0.05}, "emptiest_Al_site_before_it_was_emptied": {"height_A": 1.22, "neighbours_A": {"Al": [2.45, 2.85, 2.85, 2.85], "Rh": [2.46, 2.53, 2.53, 2.53, 2.72, 2.72, 2.72]}, "next_atom_beyond_those_A": 3.99, "Voronoi_volume_A3": 13.6}, "nearest_atom_to_that_site_now_A": 1.26, "Zn_to_that_A": 4.84, "host_atoms_well_off_their_sites": 1, "over_the_lowest_form_eV": {"r²SCAN": 0.0}}, {"form": "B", "Zn": {"height_A": 2.65, "neighbours_A": {"Rh": [2.56, 2.56, 2.59, 2.6, 2.66, 2.67, 2.68, 2.69], "Al": [2.81, 2.81, 2.96, 2.96, 3.04]}, "next_atom_beyond_those_A": 3.46, "Voronoi_volume_A3": 13.7, "from_the_nearest_Al_site_A": 0.07}, "emptiest_Al_site_before_it_was_emptied": {"height_A": 1.22, "neighbours_A": {"Al": [2.45, 2.85, 2.85, 2.85], "Rh": [2.46, 2.53, 2.53, 2.53, 2.72, 2.72, 2.72]}, "next_atom_beyond_those_A": 3.99, "Voronoi_volume_A3": 13.6}, "nearest_atom_to_that_site_now_A": 1.38, "Zn_to_that_A": 4.56, "host_atoms_well_off_their_sites": 1, "over_the_lowest_form_eV": {"r²SCAN": 0.2}}, {"form": "C", "Zn": {"height_A": 1.22, "neighbours_A": {"Al": [2.35, 2.86, 2.86], "Rh": [2.48, 2.52, 2.52, 2.62, 2.72, 2.82, 2.82]}, "next_atom_beyond_those_A": 3.93, "Voronoi_volume_A3": 14.3, "from_the_nearest_Al_site_A": 0.09}, "emptiest_Al_site_before_it_was_emptied": {"height_A": 2.71, "neighbours_A": {"Rh": [2.55, 2.55, 2.55, 2.62, 2.62, 2.62, 2.65, 2.71], "Al": [2.85, 2.85, 2.85, 3.01, 3.01, 3.01]}, "next_atom_beyond_those_A": 4.21, "Voronoi_volume_A3": 13.3}, "nearest_atom_to_that_site_now_A": 2.59, "Zn_to_that_A": 2.78, "over_the_lowest_form_eV": {"r²SCAN": 1.15}}, {"form": "D", "Zn": {"height_A": 2.69, "neighbours_A": {"Rh": [2.58, 2.58, 2.58, 2.64, 2.64, 2.64, 2.68, 2.71], "Al": [2.83, 2.83, 2.83, 2.99, 2.99, 2.99]}, "next_atom_beyond_those_A": 4.21, "Voronoi_volume_A3": 13.5, "from_the_nearest_Al_site_A": 0.02}, "emptiest_Al_site_before_it_was_emptied": {"height_A": 2.71, "neighbours_A": {"Rh": [2.55, 2.55, 2.55, 2.62, 2.62, 2.62, 2.65, 2.71], "Al": [2.85, 2.85, 2.85, 3.01, 3.01, 3.01]}, "next_atom_beyond_those_A": 4.21, "Voronoi_volume_A3": 13.3}, "nearest_atom_to_that_site_now_A": 2.58, "Zn_to_that_A": 6.85, "over_the_lowest_form_eV": {"r²SCAN": 1.25}}], "main_hops": [{"hop": 1, "between_forms": ["C", "B"], "atoms_that_move_A": [["Zn", 2.72], ["Al", 1.29]], "Zn_at_the_top": {"height_A": 1.65, "neighbours_A": {"Rh": [2.35, 2.35, 2.39, 2.4], "Al": [2.7]}, "next_atom_beyond_those_A": 3.22, "Voronoi_volume_A3": 16.8}, "top_over_its_two_ends_eV": {"r²SCAN": [0.69, 1.65]}, "top_over_the_lowest_form_eV": {"r²SCAN": 1.85}}, {"hop": 2, "between_forms": ["A", "one that isn't listed"], "atoms_that_move_A": [["Al", 2.68], ["Al", 1.22]], "Al_at_the_top": {"height_A": 1.65, "neighbours_A": {"Rh": [2.31, 2.31, 2.35, 2.36], "Al": [2.77]}, "next_atom_beyond_those_A": 3.27, "Voronoi_volume_A3": 16.5}, "top_over_the_lowest_form_eV": {"r²SCAN": 1.99}}, {"hop": 3, "between_forms": ["one that isn't listed", "D"], "atoms_that_move_A": [["Al", 2.67], ["Al", 0.92]], "Al_at_the_top": {"height_A": 1.66, "neighbours_A": {"Rh": [2.31, 2.31, 2.34, 2.36]}, "next_atom_beyond_those_A": 2.79, "Voronoi_volume_A3": 16.5}, "top_over_the_lowest_form_eV": {"r²SCAN": 2.05}}, {"hop": 4, "between_forms": ["D", "B"], "atoms_that_move_A": [["Al", 2.68], ["Al", 1.03]], "Al_at_the_top": {"height_A": 1.67, "neighbours_A": {"Rh": [2.31, 2.31, 2.34, 2.36]}, "next_atom_beyond_those_A": 2.8, "Voronoi_volume_A3": 16.6}, "top_over_its_two_ends_eV": {"r²SCAN": [0.82, 1.88]}, "top_over_the_lowest_form_eV": {"r²SCAN": 2.07}}], "lowest_route_along_[1-10]": {"hops_in_a_repeat": 10, "repeat_A": {"[1-10]": 2.11, "[11-2]": 3.65}, "highest_hop": 4, "migration_barrier_eV": {"r²SCAN": 2.07, "PBEsol": 2.17, "RPBE": 1.86}}, "lowest_route_along_[11-2]": {"hops_in_a_repeat": 10, "repeat_A": {"[1-10]": 2.11, "[11-2]": 3.65}, "highest_hop": 4, "migration_barrier_eV": {"r²SCAN": 2.07, "PBEsol": 2.17, "RPBE": 1.86}}}], "result": {"in the perfect crystal": {"migration_barrier_eV": {"r²SCAN": 2.24, "PBEsol": 2.18, "RPBE": 1.97}}, "along [1-10]": {"migration_barrier_eV": {"r²SCAN": 2.07, "PBEsol": 2.17, "RPBE": 1.86}}, "along [11-2]": {"migration_barrier_eV": {"r²SCAN": 2.07, "PBEsol": 2.17, "RPBE": 1.86}}, "segregation_energy_eV_negative_if_bound": {"r²SCAN": -0.67, "PBEsol": -0.92, "RPBE": -0.64}, "easiest_top_over_the_lowest_state_in_the_perfect_crystal_eV": {"r²SCAN": 1.4, "PBEsol": 1.26, "RPBE": 1.22}, "easiest_direction_less_the_perfect_crystal_eV": {"r²SCAN": -0.17, "PBEsol": -0.01, "RPBE": -0.11}, "agreement": "In r²SCAN and RPBE the migration barrier is lower along the boundary. In PBEsol the difference is within 0.05 eV of zero. They span 0.16 eV, or 94% of the largest.", "with_the_segregation_energy_counted": {"about": "That difference plus the segregation energy is the change in the activation energy of the flux that this defect carries, while it's dilute and in equilibrium with the perfect crystal. A strongly bound one soon fills its sites, and then gains less. Another defect may carry more.", "easiest_direction_less_the_perfect_crystal_eV": {"r²SCAN": -0.84, "PBEsol": -0.92, "RPBE": -0.75}, "agreement": "The methods agree on the sign. In r²SCAN, PBEsol and RPBE that flux has a lower activation energy along the boundary. They span 0.17 eV, or 18% of the largest."}, "log10_rates": {"about": "The common logarithm of (kT/h) exp(−E/kT), per second, with that migration barrier as E. The prefactor is assumed, and entropies and correlation are left out, so it may be off by a few powers of ten. It's for a defect that is already there.", "at_100_C": {"easiest direction": {"r²SCAN": -15.1, "PBEsol": -16.4, "RPBE": -12.2, "spread": 4.2}, "perfect crystal": {"r²SCAN": -17.4, "PBEsol": -16.6, "RPBE": -13.7, "spread": 3.7}}, "at_400_C": {"easiest direction": {"r²SCAN": -2.4, "PBEsol": -3.1, "RPBE": -0.8, "spread": 2.3}, "perfect crystal": {"r²SCAN": -3.6, "PBEsol": -3.2, "RPBE": -1.6, "spread": 2.0}}}}, "structures": {"of": "Zn in place of Al, with one Al vacancy, at the boundary, relaxed in r²SCAN", "cell_A": [[8.4246, 0.0, 0.0], [4.2123, 7.2959, 0.0], [0.0, 0.0, 24.8671]], "boundary_at_z_A": 12.43, "symbols": "Rh Rh Rh Rh Rh Rh Rh Rh Rh Rh Rh Rh Al Al Al Al Al Al Al Al Rh Rh Rh Rh Rh Rh Rh Rh Rh Rh Rh Rh Rh Rh Rh Rh Rh Rh Rh Rh Rh Rh Rh Rh Rh Rh Rh Rh Rh Rh Rh Rh Rh Rh Rh Rh Rh Rh Rh Rh Rh Rh Rh Rh Al Al Al Al Al Al Al Al Al Al Al Al Al Al Al Al Al Al Al Al Al Al Al Al Al Al Al Al Al Al Al Al Al Al Al Al Al Al Al Al Al Al Al Al Al Al Zn", "lowest_form_A": [[2.11, 1.22, 0.0], [4.21, 2.43, 1.93], [4.21, 2.43, 22.93], [4.21, 4.86, 0.0], [6.32, 6.08, 1.93], [6.32, 6.08, 22.93], [6.32, 1.22, 0.0], [8.43, 2.43, 1.93], [8.43, 2.43, 22.93], [8.43, 4.86, 0.0], [10.53, 6.08, 1.93], [10.53, 6.08, 22.93], [0.0, 0.0, 1.22], [0.0, 0.0, 23.64], [2.11, 3.65, 1.22], [2.11, 3.65, 23.64], [4.21, 0.0, 1.22], [4.21, 0.0, 23.64], [6.32, 3.65, 1.22], [6.32, 3.65, 23.64], [0.0, -0.0, 3.69], [2.11, 1.22, 5.4], [4.22, 2.43, 7.11], [0.0, -0.0, 8.78], [2.13, 1.27, 10.61], [4.33, 2.36, 12.45], [2.1, 1.25, 14.26], [0.01, -0.01, 16.06], [4.22, 2.43, 17.75], [2.11, 1.22, 19.47], [0.0, -0.0, 21.17], [2.11, 3.65, 3.7], [4.21, 4.86, 5.4], [6.32, 6.08, 7.12], [2.1, 3.65, 8.84], [4.17, 4.81, 10.61], [6.36, 6.06, 12.45], [4.18, 4.84, 14.25], [2.11, 3.64, 16.03], [6.32, 6.08, 17.75], [4.21, 4.86, 19.47], [2.11, 3.65, 21.17], [4.21, 0.0, 3.69], [6.32, 1.22, 5.38], [8.42, 2.43, 7.11], [4.2, -0.01, 8.79], [6.31, 1.22, 10.49], [8.3, 2.41, 12.45], [6.32, 1.21, 14.37], [4.21, -0.0, 16.08], [8.42, 2.43, 17.75], [6.32, 1.22, 19.48], [4.21, -0.0, 21.18], [6.32, 3.65, 3.69], [8.43, 4.86, 5.39], [10.53, 6.08, 7.11], [6.32, 3.66, 8.79], [8.46, 4.84, 10.6], [10.48, 6.2, 12.45], [8.46, 4.84, 14.27], [6.32, 3.65, 16.08], [10.53, 6.08, 17.75], [8.43, 4.86, 19.47], [6.32, 3.65, 21.17], [2.11, 1.22, 2.73], [4.21, 2.43, 4.51], [0.0, -0.0, 6.26], [2.1, 1.23, 8.04], [4.18, 2.45, 9.79], [0.0, -0.0, 13.59], [4.18, 2.45, 15.08], [2.1, 1.22, 16.83], [0.0, -0.0, 18.61], [4.21, 2.43, 20.36], [2.11, 1.22, 22.14], [4.21, 4.86, 2.73], [6.32, 6.08, 4.51], [2.11, 3.65, 6.3], [4.2, 4.86, 8.04], [6.3, 6.09, 9.81], [2.11, 3.64, 12.4], [6.32, 6.08, 15.07], [4.2, 4.86, 16.83], [2.11, 3.65, 18.57], [6.32, 6.08, 20.36], [4.21, 4.86, 22.14], [6.32, 1.22, 2.73], [8.43, 2.43, 4.51], [4.21, -0.0, 6.25], [6.32, 1.21, 7.99], [8.46, 2.43, 9.8], [4.21, -0.0, 11.22], [4.21, -0.0, 13.64], [8.46, 2.45, 15.08], [6.32, 1.21, 16.88], [4.21, -0.0, 18.62], [8.43, 2.43, 20.36], [6.32, 1.22, 22.14], [8.43, 4.86, 2.73], [10.53, 6.08, 4.51], [6.32, 3.65, 6.25], [8.44, 4.86, 8.03], [10.55, 6.04, 9.8], [6.32, 3.65, 11.22], [6.32, 3.65, 13.64], [10.53, 6.04, 15.08], [8.44, 4.86, 16.84], [6.32, 3.65, 18.62], [10.53, 6.08, 20.36], [8.43, 4.86, 22.14], [0.01, -0.01, 11.26]], "top_of_the_easiest_route_A": [[2.11, 1.22, 0.0], [4.21, 2.43, 1.93], [4.21, 2.43, 22.93], [4.21, 4.86, 0.0], [6.32, 6.08, 1.93], [6.32, 6.08, 22.93], [6.32, 1.22, 0.0], [8.43, 2.43, 1.93], [8.43, 2.43, 22.93], [8.43, 4.86, 0.0], [10.53, 6.08, 1.93], [10.53, 6.08, 22.93], [0.0, 0.0, 1.22], [0.0, 0.0, 23.64], [2.11, 3.65, 1.22], [2.11, 3.65, 23.64], [4.21, 0.0, 1.22], [4.21, 0.0, 23.64], [6.32, 3.65, 1.22], [6.32, 3.65, 23.64], [0.0, 0.01, 3.68], [2.1, 1.23, 5.37], [4.21, 2.45, 7.07], [0.01, 0.01, 8.75], [2.08, 1.25, 10.55], [4.29, 2.37, 12.42], [2.1, 1.24, 14.25], [0.02, -0.0, 16.11], [4.22, 2.42, 17.79], [2.11, 1.2, 19.5], [-0.0, -0.01, 21.18], [2.11, 3.65, 3.69], [4.21, 4.88, 5.37], [6.31, 6.1, 7.08], [2.09, 3.67, 8.83], [4.18, 4.9, 10.55], [6.32, 6.12, 12.4], [4.4, 4.83, 14.32], [2.11, 3.58, 16.13], [6.32, 6.05, 17.79], [4.22, 4.85, 19.5], [2.11, 3.64, 21.19], [4.21, 0.01, 3.68], [6.32, 1.22, 5.36], [8.43, 2.44, 7.08], [4.2, -0.0, 8.76], [6.34, 1.24, 10.48], [8.34, 2.38, 12.4], [6.32, 1.15, 14.37], [4.2, -0.0, 16.1], [8.42, 2.42, 17.79], [6.32, 1.21, 19.51], [4.21, -0.01, 21.18], [6.32, 3.65, 3.68], [8.43, 4.87, 5.37], [10.53, 6.09, 7.08], [6.33, 3.68, 8.76], [8.44, 4.87, 10.56], [10.52, 6.24, 12.27], [8.24, 4.83, 14.32], [6.32, 3.6, 16.12], [10.53, 6.06, 17.8], [8.42, 4.85, 19.5], [6.32, 3.64, 21.19], [2.11, 1.22, 2.72], [4.21, 2.44, 4.5], [0.0, 0.01, 6.23], [2.11, 1.24, 7.99], [0.02, 0.03, 11.21], [4.18, 2.41, 15.09], [2.11, 1.18, 16.86], [-0.0, -0.02, 18.63], [4.21, 2.42, 20.37], [2.11, 1.21, 22.14], [4.21, 4.87, 2.72], [6.32, 6.09, 4.49], [2.1, 3.66, 6.26], [4.2, 4.86, 8.0], [6.32, 6.1, 9.75], [2.11, 3.61, 11.56], [2.11, 4.78, 14.1], [6.32, 6.16, 15.16], [4.19, 4.86, 16.86], [2.11, 3.64, 18.64], [6.32, 6.07, 20.38], [4.21, 4.86, 22.14], [6.32, 1.22, 2.72], [8.43, 2.44, 4.49], [4.21, 0.01, 6.23], [6.31, 1.24, 7.97], [8.43, 2.46, 9.75], [4.19, 0.06, 11.21], [4.25, -0.05, 13.66], [8.46, 2.41, 15.1], [6.32, 1.16, 16.88], [4.22, -0.02, 18.63], [8.43, 2.42, 20.37], [6.32, 1.21, 22.14], [8.43, 4.87, 2.72], [10.53, 6.08, 4.49], [6.32, 3.66, 6.23], [8.43, 4.87, 7.99], [10.52, 6.09, 9.7], [6.3, 3.68, 11.21], [6.32, 3.46, 13.64], [12.59, 7.24, 13.67], [8.45, 4.86, 16.86], [6.32, 3.63, 18.64], [10.53, 6.07, 20.36], [8.43, 4.86, 22.14], [4.2, 2.46, 9.74]]}, "run_times": ["search for forms and paths on the learned potential PET-MAD (111 atoms): 712 s on 16 vCPUs (AMD EPYC 9755).", "r²SCAN relaxations of forms, paths and saddles in the DFT code, 6 runs (111 atoms): 8 to 45 s each on one H100.", "force constants on the learned potential PET-MAD, from which DFT's optimiser starts, 4 runs (111 atoms): 36 to 127 s each on 8 vCPUs (AMD EPYC 9755).", "search for forms and paths on the learned potential PET-MAD, 8 runs (111 to 127 atoms): 1 to 159 s each on 8 vCPUs (AMD EPYC 9755).", "r²SCAN single point, with a search for lower electronic states, in the DFT code, 9 runs (111 to 112 atoms): 666 to 877 s each on 8 vCPUs (AMD EPYC 9755, Intel Xeon).", "PBEsol stresses of the perfect crystal, for its lattice, in the DFT code (2 atoms): 10 s on 16 vCPUs (AMD EPYC).", "PBEsol single point, with a search for lower electronic states, in the DFT code, 4 runs (111 to 112 atoms): 338 to 386 s each on 8 vCPUs (AMD EPYC 9755, Intel Xeon).", "RPBE stresses of the perfect crystal, for its lattice, in the DFT code (2 atoms): 8 s on 16 vCPUs (AMD EPYC).", "RPBE single point, with a search for lower electronic states, in the DFT code, 4 runs (111 to 112 atoms): 334 to 409 s each on 8 vCPUs (AMD EPYC, AMD EPYC 9755).", "r²SCAN relaxations of forms, paths and saddles in the DFT code, 6 runs (127 atoms): 265 to 665 s each on 8 vCPUs (AMD EPYC 9755).", "r²SCAN single point, with a search for lower electronic states, in the DFT code, 10 runs (127 to 432 atoms): 30 to 131 s each on one H100.", "PBEsol single point, with a search for lower electronic states, in the DFT code, 3 runs (127 atoms): 18 to 19 s each on one H100.", "RPBE single point, with a search for lower electronic states, in the DFT code, 3 runs (127 atoms): 18 to 19 s each on one H100.", "r²SCAN single point, with a search for lower electronic states, in the DFT code (128 atoms): 207 s on 16 vCPUs (AMD EPYC).", "PBEsol single point, with a search for lower electronic states, in the DFT code (128 atoms): 87 s on 16 vCPUs (AMD EPYC).", "RPBE single point, with a search for lower electronic states, in the DFT code (128 atoms): 80 s on 16 vCPUs (AMD EPYC).", "r²SCAN relaxation (127 atoms): 168 s on 8 vCPUs (AMD EPYC 9755).", "r²SCAN relaxation (431 atoms): 17 s on one H100."]}